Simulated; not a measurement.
{"formula": "SrGeO3", "space_group": "P-1", "property": "point defect", "of": {"defect": "Ge vacancy", "site": ["Ge", "2i", 0.2546, 0.7949, 0.7108]}, "method": {"name": "r²SCAN supercell at one k-point, searched from several starting structures in PBEsol, corrected for its size, and set against HSE06's band edges", "program": "VASP 6.6.1, with our DFT code for the band edges and the permittivity, and pydefect 0.10.1 for the correction"}, "notes": ["At a charge of −2 or above, the vacancy's holes can bond the anions around it in many ways. So further starting structures brought those anions together, or moved one towards the empty site. The most promising new structures, if any, were also relaxed in r²SCAN, and count where it finds them clearly lower. A still lower one isn't ruled out.", "The remaining notes are on the crystal's structure and ground state.", "The gap in r²SCAN is typically 20 to 30% too narrow, by our tests."], "caution": "Some of these results are doubtful; see the notes after them.", "values": {"host_band_gap_eV": 5.25, "stable_charges": null, "transition_levels": [{"charges": "+2/+1", "above_valence_band_eV": 1.09, "below_conduction_band_eV": 4.16}, {"charges": "+1/0", "above_valence_band_eV": 1.6, "below_conduction_band_eV": 3.64}, {"charges": "0/-1", "above_valence_band_eV": 2.25, "below_conduction_band_eV": 3.0}, {"charges": "-1/-2", "above_valence_band_eV": null, "below_conduction_band_eV": null}, {"charges": "-2/-3", "above_valence_band_eV": null, "below_conduction_band_eV": null}, {"charges": "-3/-4", "above_valence_band_eV": 4.12, "below_conduction_band_eV": 1.13}], "formation_energy_with_fermi_level_at_valence_band_top_eV": {"+2": 1.94, "+1": 3.03, "0": 4.63, "-1": 6.88, "-2": null, "-3": 13.65, "-4": 17.77}, "formation_energy_with_fermi_level_in_mid_gap_eV": 4.26, "growth_for_these_energies": {"favours_the_defect": "most", "chemical_potentials_from_elements_at_0_K_eV": {"Ge": -3.79}, "in_equilibrium_with": ["O₂ gas at 1000 K and 1 bar", "solid Sr₂GeO₄ from the Materials Project"]}, "opposite_growth": {"chemical_potentials_from_elements_at_0_K_eV": {"Ge": 0.0}, "in_equilibrium_with": ["elemental Ge"], "adds_to_formation_energy_eV": 3.79}, "unpaired_electrons": {"+2": 0, "+1": 1, "0": 0, "-1": 1, "-2": 0, "-3": 1, "-4": 0}}, "structure": {"cell": {"a": 8.664, "b": 9.956, "c": 11.178, "alpha": 73.93, "beta": 89.95, "gamma": 77.87}, "sites": [["Sr", "2i", 0.0681, 0.1484, 0.1562], ["Sr", "2i", 0.1011, 0.1488, 0.5155], ["Sr", "2i", 0.2483, 0.4979, 0.0105], ["Sr", "2i", 0.2486, 0.5023, 0.5087], ["Sr", "2i", 0.4153, 0.8501, 0.3371], ["Sr", "2i", 0.4237, 0.8425, 0.9858], ["Ge", "2i", 0.0032, 0.4952, 0.7507], ["Ge", "2i", 0.1056, 0.7909, 0.2165], ["Ge", "2i", 0.2406, 0.2034, 0.861], ["Ge", "2i", 0.2546, 0.7949, 0.7108], ["Ge", "2i", 0.4, 0.2037, 0.359], ["Ge", "2i", 0.4972, 0.5068, 0.7487], ["O", "2i", 0.0037, 0.5866, 0.86], ["O", "2i", 0.0426, 0.4141, 0.4035], ["O", "2i", 0.0774, 0.8963, 0.635], ["O", "2i", 0.0903, 0.1094, 0.8434], ["O", "2i", 0.1234, 0.6265, 0.178], ["O", "2i", 0.1308, 0.7631, 0.3757], ["O", "2i", 0.1849, 0.3684, 0.7403], ["O", "2i", 0.2308, 0.8965, 0.1409], ["O", "2i", 0.2436, 0.76, 0.8708], ["O", "2i", 0.2507, 0.2393, 0.0035], ["O", "2i", 0.2732, 0.1024, 0.3294], ["O", "2i", 0.3148, 0.6288, 0.6745], ["O", "2i", 0.3675, 0.2398, 0.5009], ["O", "2i", 0.3836, 0.3672, 0.2382], ["O", "2i", 0.4015, 0.8937, 0.6467], ["O", "2i", 0.42, 0.0971, 0.8444], ["O", "2i", 0.4539, 0.5865, 0.3588], ["O", "2i", 0.4949, 0.4154, 0.903]], "relaxed_in": "r²SCAN", "starting_structure": "a measured one from the Crystallography Open Database"}, "ground_state": {"method": "r²SCAN", "program": "our DFT code", "energy_above_hull_meV_per_atom": 0, "magnetic_order": "none"}, "notes_on_the_results": {"notes": ["Charges from +2 to −4 were calculated, in a supercell of 120 atoms whose images lie 11.7 Å apart. There, at one mean-value k-point, away from Γ, VASP relaxed 58 defect structures with PBEsol, and then, with r²SCAN, the best at each charge that the defect held. A relaxation stops, often at its first step in the second functional, once it is predicted to gain under 4 meV more in the first or 8 meV in the second, and that gain is counted. One that runs out of steps may have up to 50 meV left. The size correction (after Kumagai and Oba) uses a static permittivity of 8.2 to 10.4 by axis. Of three sites it is on the one that is lowest at a charge of −4, by 0.25 and 1.62 eV in PBEsol. Its other charges were started only there, and on another site its levels may differ. Of the six sites that Ge has, only three were calculated.", "Aligned by the mean electrostatic potential, HSE06's valence-band top lies 0.80 eV below r²SCAN's, and its conduction-band bottom 0.31 eV above r²SCAN's, whose gap is 4.14 eV with the supercell's settings. Unless it is said below, a deep level stays put while those edges move, so its depth changes by that edge's shift.", "At a charge of −4, one O atom nearby moves 1.8 Å away from the site, and then has 1 Ge at 1.89 Å and 3 Sr at 2.46 to 2.50 Å, while one other O atom moves 1.1 Å away from the site. At a charge of −3, with one unpaired electron and 91% of the atoms' spin on one O, one O atom nearby moves 1.8 Å away from the site, and then has 1 Ge at 1.90 Å and 3 Sr at 2.44 to 2.49 Å, while one other O atom moves 0.9 Å away from the site. At a charge of −1, with one unpaired electron and 96% of the atoms' spin on two O, one O atom nearby moves 2.2 Å, into the empty site, and then has 1 O at 1.37 Å. At a charge of 0, one O atom nearby moves 1.9 Å, into the empty site, and then has 2 O at 1.44 to 1.48 Å. At a charge of +1, with one unpaired electron and 83% of the atoms' spin on three O, one O atom nearby moves 1.8 Å, into the empty site, and then has 2 O at 1.38 to 1.43 Å.", "At a charge of −2 it or the atoms near it can rearrange, but the best such structure that was found misses being stable by 0.25 eV where it comes nearest: one O atom nearby moves 2.7 Å, into the empty site, and then has 1 O at 1.52 Å, while one other O atom moves 1.6 Å away from the site.", "At a charge of 0 the defect can capture an electron from the conduction-band bottom, which frees 3.00 eV. Its luminescence isn't settled, since with the atoms held the charge of −1 didn't stay on the defect, so these numbers are only for information. The atoms then move, by 10.1 amu^½ Å in mass-weighted distance, and give 3.30 eV to phonons, which is more than that, so it gives off no light. Of that relaxation, 0.21 eV is the correction for the cell's size, mostly for the ions' polarisation beyond it. The motion and its forces are only those within the cell. By the forces that set off that motion, the phonons' mean energy is 8 meV, and so the Huang–Rhys factor is 405. The two states' parabolas cross 0.01 eV up, which is the classical barrier to capture without light. Any error in HSE06's gap passes into these energies.", "The closed shell at a charge of −2 came out unstable beside a stable open one, from whose structure it wasn't started. So a lower form or spin of it may have been missed, and its energy and levels aren't settled. A separate search, for the crystal's neutral vacancies, which our DFT code relaxed from a learned potential's guesses, found this defect lower, with a formation energy at the valence-band top of 3.69 eV at a charge of 0, though perhaps on another site. So a stable charge or a level may be missing or wrong here.", "These numbers aren't settled, and are only for information. The charges that came out stable are +2, +1, 0, −1, −3 and −4. With the Fermi level at the valence-band top, the formation energy came out at 10.52 eV at a charge of −2. Counted from the valence-band top, the runs put the level (−1/−3) at 3.38 eV.", "O₂ is taken as no richer than at 1000 K and 1 bar, and all else is at 0 K. With the Fermi level less than 0.81 eV below the conduction-band bottom its energy is below zero, so it would form until it had pushed the Fermi level back.", "The size correction reaches 2.9 eV, so the energy at a charge of −3 and −4 is less sure. By this method, the last hole at a charge of +2 is bound hardly more deeply, if at all, than one that traps itself in the perfect crystal, which gains 0.95 eV with its self-interaction avoided. So it may belong or pass to the host, and that charge may not be stable. Its structure at a charge of +2 isn't described here, and may differ by bonds that are broken or made. Only the nearest neighbours are listed, so longer bonds may be left out. HSE06 often makes so wide a gap too narrow, by a few tenths of an eV or, in the widest, by over 2 eV, so levels may lie further from one edge or both than is given, and one just inside the true gap may be missed. The edges' error also passes into the formation energies of charged states, and of those with a shallow or localised carrier."], "on_the_method": {"known_error": "This sort of defect wasn't checked systematically, but donors' levels deeper than 0.1 eV were 0.4 eV from measured ones on average, and anion vacancies' 0.6 eV; formation energies were 0.5 eV off for Schottky and Frenkel pairs, nearly all in halides, and a like calculation of neutral oxygen vacancies was 0.8 eV off."}}, "run_times": {"this_property": ["Our DFT code, r²SCAN single point (60 atoms, 12 k-points): 23 s on 4 vCPUs (Intel Xeon 6975P-C).", "Our DFT code, HSE06 single point with band energies (60 atoms, 8 k-points, bands at 1 k-point): 7.6 min on 32 vCPUs (Intel Xeon).", "Our DFT code, r²SCAN single point with band energies (60 atoms, 24 k-points, bands at 4 k-points): 90 s on 4 vCPUs (Intel Xeon 6975P-C).", "Our DFT code, r²SCAN DFPT Γ-point phonons, permittivity and Born charges with their ground state (60 atoms, 12 k-points, further k-points of its own for the field's response): 6.8 min on 16 vCPUs (AMD EPYC).", "pydefect, finite-size charge corrections, 56 runs: 2 to 4 s each on 4 vCPUs, summing to 2.4 min.", "Its runs, timed or not, include those on the perfect crystal, and any on an element, but not those behind its hull of competing phases."]}}